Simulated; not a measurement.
{"material": "amorphous Dy₀.₉Al₀.₁O₁.₅ on GaN", "family": "amorphous insulators on GaN and silicon carbide", "design": {"channel": "GaN", "host": "Dy", "guest": "Al", "share": 0.1, "nitrogen": 0}, "what": "one cell of amorphous Dy₀.₉Al₀.₁O₁.₅", "formula": "Al4Dy36O60", "method": "Quenched from the melt with the learned potential PET-MAD, which also gave the vibrations, and relaxed with its cell in r²SCAN (our DFT code). The gap with vibrations is from one snapshot, so its difference from the gap at rest is noisy. A gap is at Γ. It passes over one filled level for every 20 anions, and up to as many empty ones that are spread over fewer than ten atoms. The optical permittivity is from r²SCAN in VASP.", "check_against_measurements": {"summary": "Barriers for holes were compared with 18 photoemission values from three groups, mostly of simple oxides on GaN. A change of insulator within one group's values was 0.63 eV off, against 1.03 eV for predicting no change, but among the metal oxides alone it was hardly better than predicting no change. Barriers for electrons failed the same check (1.6 eV off, no better than no change), and oxynitrides, the interface's own dipole and the other properties are unchecked.", "properties": {"barrier for holes": {"bar": "missed, with an error in a change of 0.63 eV, where 0.5 was allowed and predicting no change gives 1.03", "least_change_taken_as_resolved": "0.65 eV"}}, "failed": {"barrier for electrons": "an error in a change of 1.63 eV, against a bar of 0.50 and 1.60 for predicting no change"}}, "known_limit": "Against 12 measured cases on GaN and SiC, ten of this method's conduction edges were within about 0.8 eV, as often high as low. MgO's was about 3 eV too low, and that of an oxide of Al and Ti 1.5 eV too high. So a change in the barrier for electrons between insulators was no better than predicting none. Where our DFT code holds a lanthanide's 4f shell in the core, it uses pslibrary's PAW files with an added f projector. That projector was set by agreement with VASP, so a repeat in VASP isn't wholly independent.", "caveats": ["The learned potential treated Dy as Y. DFT has Dy with its 4f shell in the core, so the edges leave out any 4f levels.", "By our own rule, a cell is partly crystallised if its cations' strongest Bragg peak is over half a perfect crystal's. Glassy ones have 0.15 to 0.4 of it, and some lie between.", "The hybrid's gaps of these glasses can miss those of real films by about 2 eV either way. Silica's is 9.9 eV against a measured 8.9 (Afanas'ev and Stesmans, 2000), and MgO's barriers on GaN are 2.3 eV for holes and 0.1 for electrons, against a measured 1.2 and 2.8 (Supardan and colleagues, 2019)."], "quench_ps": 13.8, "partly_crystallised": false, "density_g_cm3": 7.997, "optical_permittivity_zz": 3.814, "gap_ev": {"r2scan": 3.664, "hse06": 4.673, "dielectric_dependent_pbe0": 5.516, "dielectric_dependent_pbe0_with_vibrations": 5.343}, "cations": {"Al": {"anions_around": 4.5, "median_bond_angstrom": 1.826}, "Dy": {"anions_around": 6.333, "median_bond_angstrom": 2.292}}, "largest_force_left_ev_angstrom": 0.015, "structure_from_learned_potential": {"lattice_angstrom": [[11.288, 0.0, 0.0], [0.0, 11.288, 0.0], [0.0, 0.0, 11.288]], "sites_fractional": [["O", 0.3984, 0.3514, 0.6337], ["Dy", 0.758, 0.092, 0.027], ["Dy", 0.2027, 0.5441, 0.0112], ["O", 0.2238, 0.4442, 0.3916], ["Dy", 0.551, 0.48, 0.5658], ["O", 0.5828, 0.088, 0.5563], ["Dy", 0.6836, 0.164, 0.7059], ["Dy", 0.4613, 0.2923, 0.0786], ["O", 0.3733, 0.2649, 0.2703], ["Dy", 0.4177, 0.4639, 0.3049], ["Dy", 0.9462, 0.3856, 0.1139], ["O", 0.0817, 0.2337, 0.0974], ["O", 0.6165, 0.6012, 0.7204], ["O", 0.922, 0.727, 0.2933], ["O", 0.5283, 0.8062, 0.6064], ["Dy", 0.8468, 0.4293, 0.5623], ["O", 0.4514, 0.8717, 0.1265], ["O", 0.3032, 0.0823, 0.5845], ["Dy", 0.7102, 0.7428, 0.6186], ["O", 0.7293, 0.9178, 0.1089], ["O", 0.3122, 0.6785, 0.2635], ["Dy", 0.4559, 0.7014, 0.7832], ["O", 0.119, 0.7241, 0.1095], ["O", 0.9613, 0.0104, 0.0546], ["O", 0.2388, 0.9511, 0.0298], ["O", 0.0247, 0.3295, 0.5777], ["O", 0.0045, 0.5472, 0.4625], ["O", 0.9292, 0.5194, 0.7103], ["O", 0.9122, 0.7951, 0.5918], ["Dy", 0.9743, 0.1729, 0.4825], ["Dy", 0.6808, 0.8017, 0.9568], ["Dy", 0.18, 0.3018, 0.2575], ["O", 0.1665, 0.7594, 0.4665], ["O", 0.8246, 0.2255, 0.1463], ["O", 0.3697, 0.9136, 0.3748], ["O", 0.5208, 0.8728, 0.8603], ["Dy", 0.2084, 0.8363, 0.8608], ["O", 0.8116, 0.0436, 0.589], ["Dy", 0.4323, 0.0128, 0.9754], ["Dy", 0.9073, 0.9478, 0.734], ["O", 0.3605, 0.482, 0.112], ["O", 0.5797, 0.6277, 0.9588], ["O", 0.5192, 0.1175, 0.7932], ["Dy", 0.7481, 0.6477, 0.3392], ["Al", 0.7222, 0.0906, 0.4601], ["O", 0.1427, 0.1328, 0.3603], ["Dy", 0.0653, 0.6761, 0.6155], ["Dy", 0.2572, 0.8594, 0.1977], ["Dy", 0.2002, 0.9728, 0.4513], ["O", 0.1548, 0.2076, 0.7782], ["Dy", 0.1102, 0.6274, 0.3008], ["Dy", 0.4527, 0.1813, 0.4358], ["O", 0.794, 0.0757, 0.8389], ["Dy", 0.9144, 0.8755, 0.4187], ["O", 0.3003, 0.0258, 0.8094], ["O", 0.0796, 0.9829, 0.8129], ["Dy", 0.5979, 0.911, 0.2539], ["Dy", 0.6994, 0.5432, 0.0983], ["O", 0.6976, 0.36, 0.6816], ["O", 0.4993, 0.5961, 0.4188], ["O", 0.035, 0.469, 0.942], ["O", 0.7204, 0.8296, 0.4103], ["Dy", 0.0783, 0.3872, 0.7713], ["Dy", 0.1415, 0.1054, 0.9626], ["O", 0.3237, 0.1883, 0.989], ["O", 0.9886, 0.2941, 0.3203], ["Al", 0.1083, 0.4363, 0.4949], ["O", 0.7935, 0.7902, 0.8012], ["Dy", 0.9145, 0.6158, 0.8763], ["Dy", 0.9537, 0.8239, 0.1233], ["Dy", 0.4477, 0.972, 0.6785], ["Al", 0.3103, 0.4704, 0.6819], ["Dy", 0.9851, 0.1074, 0.2199], ["Dy", 0.3691, 0.2437, 0.802], ["O", 0.0668, 0.0265, 0.5887], ["O", 0.8085, 0.4763, 0.2433], ["O", 0.3047, 0.8126, 0.6919], ["O", 0.5474, 0.3465, 0.4205], ["Dy", 0.6465, 0.4551, 0.8412], ["O", 0.8575, 0.0525, 0.3622], ["O", 0.1061, 0.478, 0.1765], ["Dy", 0.7101, 0.3004, 0.2924], ["O", 0.3919, 0.5895, 0.6351], ["O", 0.3248, 0.6915, 0.9418], ["O", 0.505, 0.3511, 0.8988], ["O", 0.5673, 0.1237, 0.0644], ["Al", 0.1786, 0.0664, 0.7045], ["O", 0.7964, 0.4517, 0.9622], ["O", 0.7314, 0.5723, 0.5124], ["O", 0.5825, 0.4097, 0.1832], ["O", 0.0726, 0.92, 0.2795], ["Dy", 0.4431, 0.6716, 0.1017], ["O", 0.067, 0.7142, 0.8111], ["O", 0.782, 0.2483, 0.4754], ["Dy", 0.3777, 0.7335, 0.4839], ["O", 0.6189, 0.6976, 0.1994], ["O", 0.8332, 0.6937, 0.0358], ["O", 0.2622, 0.4378, 0.828], ["O", 0.6204, 0.1032, 0.3334], ["O", 0.1689, 0.4985, 0.6265]]}, "structure_after_r2scan": {"lattice_angstrom": [[11.036, 0.041, 0.319], [0.041, 11.373, 0.557], [0.319, 0.557, 11.481]], "sites_fractional": [["O", 0.4147, 0.3589, 0.6461], ["Dy", 0.7565, 0.0843, 0.032], ["Dy", 0.2214, 0.5123, 0.004], ["O", 0.2362, 0.4233, 0.3825], ["Dy", 0.5484, 0.4921, 0.5533], ["O", 0.5898, 0.1, 0.5795], ["Dy", 0.7009, 0.1461, 0.7231], ["Dy", 0.4641, 0.2696, 0.1032], ["O", 0.3721, 0.2186, 0.2871], ["Dy", 0.4256, 0.4925, 0.2839], ["Dy", 0.9422, 0.3807, 0.0981], ["O", 0.0847, 0.2352, 0.0906], ["O", 0.624, 0.5782, 0.7097], ["O", 0.8944, 0.7214, 0.279], ["O", 0.554, 0.8148, 0.639], ["Dy", 0.8576, 0.4306, 0.5645], ["O", 0.4258, 0.8829, 0.1608], ["O", 0.3129, 0.1007, 0.5921], ["Dy", 0.7253, 0.7274, 0.6105], ["O", 0.7234, 0.9069, 0.1132], ["O", 0.2891, 0.6557, 0.2152], ["Dy", 0.4705, 0.6935, 0.7895], ["O", 0.0934, 0.7333, 0.1008], ["O", 0.95, 0.0285, 0.0529], ["O", 0.2321, 0.9343, 0.0275], ["O", 0.0344, 0.3291, 0.5696], ["O", 0.0272, 0.5549, 0.4574], ["O", 0.9357, 0.5326, 0.7003], ["O", 0.9223, 0.7991, 0.565], ["Dy", 0.9751, 0.1745, 0.4812], ["Dy", 0.6944, 0.8266, 0.9293], ["Dy", 0.189, 0.2982, 0.2487], ["O", 0.2033, 0.7937, 0.467], ["O", 0.8128, 0.2238, 0.1397], ["O", 0.4181, 0.9471, 0.4153], ["O", 0.4952, 0.8565, 0.8992], ["Dy", 0.2073, 0.8359, 0.8589], ["O", 0.8236, 0.0519, 0.6009], ["Dy", 0.4248, 0.0093, 0.9924], ["Dy", 0.9295, 0.9265, 0.719], ["O", 0.3339, 0.4175, 0.1305], ["O", 0.5838, 0.6388, 0.9453], ["O", 0.5269, 0.1061, 0.8178], ["Dy", 0.7046, 0.6557, 0.3246], ["Al", 0.7233, 0.1056, 0.4767], ["O", 0.127, 0.1212, 0.3537], ["Dy", 0.0785, 0.683, 0.5952], ["Dy", 0.2189, 0.8429, 0.199], ["Dy", 0.2247, 0.9939, 0.4632], ["O", 0.1543, 0.2128, 0.7849], ["Dy", 0.0726, 0.6056, 0.2639], ["Dy", 0.4556, 0.2024, 0.4529], ["O", 0.7776, 0.0091, 0.855], ["Dy", 0.8918, 0.8695, 0.3909], ["O", 0.2997, 0.0322, 0.8162], ["O", 0.075, 0.9865, 0.8218], ["Dy", 0.5654, 0.9657, 0.2689], ["Dy", 0.6901, 0.542, 0.0844], ["O", 0.7552, 0.3309, 0.7175], ["O", 0.4955, 0.624, 0.4216], ["O", 0.0442, 0.4778, 0.9301], ["O", 0.6946, 0.828, 0.3981], ["Dy", 0.0754, 0.3897, 0.7706], ["Dy", 0.1351, 0.099, 0.9653], ["O", 0.323, 0.1766, 0.001], ["O", 0.9688, 0.2884, 0.3046], ["Al", 0.1304, 0.4401, 0.4955], ["O", 0.7955, 0.7726, 0.7773], ["Dy", 0.9185, 0.6232, 0.8656], ["Dy", 0.9268, 0.8333, 0.1117], ["Dy", 0.454, 0.9816, 0.6932], ["Al", 0.3195, 0.4731, 0.6886], ["Dy", 0.9751, 0.1133, 0.2197], ["Dy", 0.3786, 0.2438, 0.8198], ["O", 0.0824, 0.0382, 0.5992], ["O", 0.8081, 0.4882, 0.2271], ["O", 0.3206, 0.8281, 0.6962], ["O", 0.5429, 0.3758, 0.4108], ["Dy", 0.6635, 0.4372, 0.8391], ["O", 0.8489, 0.0586, 0.3764], ["O", 0.0952, 0.4673, 0.1625], ["Dy", 0.7247, 0.3117, 0.2956], ["O", 0.396, 0.6008, 0.6464], ["O", 0.3156, 0.6737, 0.9319], ["O", 0.5164, 0.3344, 0.9129], ["O", 0.561, 0.0935, 0.101], ["Al", 0.1817, 0.08, 0.7114], ["O", 0.8055, 0.4572, 0.9557], ["O", 0.7361, 0.5683, 0.4959], ["O", 0.5846, 0.3928, 0.1737], ["O", 0.0413, 0.9181, 0.2573], ["Dy", 0.4378, 0.718, 0.0743], ["O", 0.0587, 0.7459, 0.7757], ["O", 0.7808, 0.2604, 0.4851], ["Dy", 0.4023, 0.7655, 0.5117], ["O", 0.5629, 0.6363, 0.1954], ["O", 0.8259, 0.7039, 0.0162], ["O", 0.2665, 0.4273, 0.8313], ["O", 0.6219, 0.1312, 0.3548], ["O", 0.1819, 0.4961, 0.6227]]}, "run_times": ["r²SCAN and HSE06 on the channel's crystal in our DFT code (4 atoms): 11 s on 16 vCPUs (Intel Xeon).", "melt, quench and vibrations of the glass with PET-MAD, 6 runs (100 atoms): 1,409 to 1,731 s each on 4 vCPUs (AMD EPYC).", "r²SCAN relaxation of the glass in our DFT code, 6 runs (100 atoms): 188 to 590 s each on 16 vCPUs (Intel Xeon).", "levels of the glass in our DFT code, once with HSE06 and twice with dielectric-dependent PBE0, 6 runs (100 atoms): 332 to 655 s each on 16 vCPUs (Intel Xeon).", "melt and quench of the insulator on the channel with PET-MAD, 10 runs (282 atoms): 509 to 1,681 s each on 16 vCPUs (AMD EPYC, Intel Xeon).", "r²SCAN relaxation of the stack in our DFT code, 10 runs (372 atoms): 455 to 1,634 s each on 16 vCPUs (Intel Xeon)."]}